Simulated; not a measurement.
{"material": "amorphous Sr₀.₇Hf₀.₃O₁.₃ on GaN", "family": "amorphous insulators on GaN and silicon carbide", "design": {"channel": "GaN", "host": "Sr", "guest": "Hf", "share": 0.3, "nitrogen": 0}, "what": "one cell of amorphous Sr₀.₇Hf₀.₃O₁.₃", "formula": "Hf13Sr30O56", "method": "Quenched from the melt with the learned potential PET-MAD, which also gave the vibrations, and relaxed with its cell in r²SCAN (our DFT code). The gap with vibrations is from one snapshot, so its difference from the gap at rest is noisy. A gap is at Γ. It passes over one filled level for every 20 anions, and up to as many empty ones that are spread over fewer than ten atoms. Our DFT code is version 0.2.0, and VASP is version 6.6.1, in our patched build r10. PET-MAD gives forces in two ways, as the gradient of its energy and by a quicker direct prediction, which needn't agree with it. This cell was quenched with the gradient, and the glasses in the method's own check against measurements with the direct forces. The optical permittivity is from r²SCAN in VASP.", "check_against_measurements": {"summary": "Barriers for holes were compared with 18 photoemission values from three groups, mostly of simple oxides on GaN. A change of insulator within one group's values was 0.63 eV off, against 1.03 eV for predicting no change, but among the metal oxides alone it was hardly better than predicting no change. Barriers for electrons failed the same check (1.6 eV off, no better than no change), and oxynitrides, the interface's own dipole and the other properties are unchecked.", "properties": {"barrier for holes": {"bar": "missed, with an error in a change of 0.63 eV, where 0.5 was allowed and predicting no change gives 1.03", "least_change_taken_as_resolved": "0.65 eV"}}, "failed": {"barrier for electrons": "an error in a change of 1.63 eV, against a bar of 0.50 and 1.60 for predicting no change"}}, "known_limit": "Against 12 measured cases on GaN and SiC, ten of this method's conduction edges were within about 0.8 eV, as often high as low. MgO's was about 3 eV too low, and that of an oxide of Al and Ti 1.5 eV too high. So a change in the barrier for electrons between insulators was no better than predicting none.", "caveats": ["By our own rule, a cell is partly crystallised if its cations' strongest Bragg peak is over half a perfect crystal's. Glassy ones have 0.15 to 0.4 of it, and some lie between.", "The hybrid's gaps of these glasses can miss those of real films by about 2 eV either way. Silica's is 9.9 eV against a measured 8.9 (Afanas'ev and Stesmans, 2000), and MgO's barriers on GaN are 2.3 eV for holes and 0.1 for electrons, against a measured 1.2 and 2.8 (Supardan and colleagues, 2019)."], "quench_ps": 13.8, "partly_crystallised": false, "density_g_cm3": 5.692, "optical_permittivity_zz": 3.355, "gap_ev": {"r2scan": 3.493, "hse06": 4.457, "dielectric_dependent_pbe0": 5.608, "dielectric_dependent_pbe0_with_vibrations": 5.354}, "cations": {"Hf": {"anions_around": 5.308, "median_bond_angstrom": 2.059}, "Sr": {"anions_around": 5.933, "median_bond_angstrom": 2.543}}, "largest_force_left_ev_angstrom": 0.023, "structure_from_learned_potential": {"lattice_angstrom": [[11.969, 0.0, 0.0], [0.0, 11.969, 0.0], [0.0, 0.0, 11.969]], "sites_fractional": [["Hf", 0.1763, 0.0475, 0.6288], ["O", 0.4866, 0.4958, 0.45], ["O", 0.569, 0.9463, 0.8109], ["Sr", 0.1937, 0.4145, 0.1379], ["Hf", 0.3666, 0.0583, 0.4672], ["Sr", 0.7678, 0.305, 0.8589], ["Sr", 0.525, 0.8033, 0.945], ["Sr", 0.3358, 0.3439, 0.5456], ["O", 0.0889, 0.9108, 0.6793], ["O", 0.9567, 0.8615, 0.0181], ["O", 0.2262, 0.9499, 0.4829], ["Sr", 0.7713, 0.9658, 0.9884], ["O", 0.8279, 0.9262, 0.4528], ["Sr", 0.5133, 0.9603, 0.2124], ["O", 0.2174, 0.3907, 0.6942], ["Sr", 0.4832, 0.4583, 0.0484], ["Sr", 0.0634, 0.2196, 0.4064], ["O", 0.7381, 0.5842, 0.2487], ["Hf", 0.3588, 0.5523, 0.3373], ["Sr", 0.9197, 0.409, 0.2536], ["O", 0.9244, 0.4086, 0.7691], ["O", 0.6177, 0.5993, 0.0147], ["Sr", 0.439, 0.2719, 0.2932], ["O", 0.3215, 0.5063, 0.9273], ["Sr", 0.3402, 0.7973, 0.5526], ["Hf", 0.6737, 0.8671, 0.7106], ["Sr", 0.022, 0.5041, 0.9078], ["O", 0.9487, 0.7986, 0.2607], ["Sr", 0.852, 0.0663, 0.6403], ["Hf", 0.0109, 0.9287, 0.1619], ["Hf", 0.7097, 0.6005, 0.8766], ["O", 0.9986, 0.4122, 0.4555], ["Sr", 0.7192, 0.2176, 0.1552], ["O", 0.6657, 0.0417, 0.3419], ["Hf", 0.8451, 0.0411, 0.3255], ["Hf", 0.6158, 0.6995, 0.1775], ["O", 0.6107, 0.0724, 0.0708], ["Sr", 0.6685, 0.2086, 0.466], ["O", 0.5971, 0.2964, 0.0084], ["O", 0.3821, 0.635, 0.677], ["Hf", 0.4842, 0.1662, 0.01], ["O", 0.6362, 0.3373, 0.3055], ["O", 0.1651, 0.8712, 0.1854], ["O", 0.295, 0.4017, 0.3407], ["O", 0.9894, 0.695, 0.529], ["Sr", 0.972, 0.7471, 0.7255], ["Sr", 0.5752, 0.5878, 0.6243], ["O", 0.4381, 0.1757, 0.8536], ["O", 0.643, 0.7924, 0.3182], ["O", 0.1869, 0.1064, 0.7876], ["Sr", 0.839, 0.4064, 0.5935], ["Sr", 0.5409, 0.1243, 0.6936], ["Sr", 0.2853, 0.309, 0.8629], ["O", 0.3777, 0.0876, 0.3026], ["O", 0.9213, 0.1525, 0.8909], ["Sr", 0.115, 0.5373, 0.5685], ["Hf", 0.2904, 0.6226, 0.8111], ["O", 0.1298, 0.6284, 0.7764], ["O", 0.6762, 0.4805, 0.7749], ["O", 0.474, 0.9195, 0.4466], ["O", 0.0137, 0.0253, 0.3167], ["O", 0.8487, 0.197, 0.3723], ["O", 0.7197, 0.5263, 0.4837], ["O", 0.7348, 0.2307, 0.6581], ["O", 0.3583, 0.012, 0.6435], ["O", 0.6991, 0.7979, 0.0728], ["Sr", 0.2388, 0.0829, 0.1617], ["O", 0.3739, 0.2688, 0.0956], ["Hf", 0.6412, 0.9055, 0.4487], ["Hf", 0.0, 0.2199, 0.0398], ["O", 0.8675, 0.634, 0.896], ["Sr", 0.0544, 0.2666, 0.7446], ["O", 0.0677, 0.2673, 0.1934], ["Sr", 0.0346, 0.9873, 0.8739], ["O", 0.472, 0.1921, 0.5037], ["O", 0.2618, 0.6435, 0.4351], ["O", 0.8658, 0.3154, 0.0667], ["Sr", 0.2842, 0.7545, 0.0846], ["O", 0.0707, 0.0628, 0.0592], ["O", 0.3274, 0.7673, 0.8862], ["Sr", 0.0382, 0.8827, 0.4606], ["O", 0.6582, 0.7745, 0.5643], ["O", 0.5106, 0.5594, 0.2392], ["O", 0.1063, 0.3189, 0.9592], ["O", 0.2769, 0.592, 0.1984], ["Sr", 0.8817, 0.6894, 0.097], ["O", 0.8239, 0.9019, 0.7654], ["O", 0.6358, 0.7192, 0.7913], ["Hf", 0.629, 0.4939, 0.3502], ["O", 0.3862, 0.0209, 0.0398], ["O", 0.8508, 0.0371, 0.1595], ["Sr", 0.1068, 0.6724, 0.2885], ["O", 0.4725, 0.7744, 0.1383], ["O", 0.6598, 0.9961, 0.5961], ["Sr", 0.3443, 0.985, 0.8429], ["O", 0.2414, 0.1708, 0.5102], ["O", 0.0319, 0.1282, 0.5915], ["Sr", 0.82, 0.7027, 0.4159], ["O", 0.0266, 0.5464, 0.1496]]}, "structure_after_r2scan": {"lattice_angstrom": [[12.209, -0.242, 0.212], [-0.242, 11.896, 0.348], [0.212, 0.348, 11.758]], "sites_fractional": [["Hf", 0.1791, 0.0486, 0.6197], ["O", 0.4822, 0.492, 0.4629], ["O", 0.5658, 0.9417, 0.8033], ["Sr", 0.1834, 0.4086, 0.1254], ["Hf", 0.3786, 0.0582, 0.464], ["Sr", 0.7843, 0.3062, 0.8385], ["Sr", 0.5215, 0.7955, 0.9434], ["Sr", 0.347, 0.333, 0.5524], ["O", 0.069, 0.9191, 0.6645], ["O", 0.955, 0.8642, 0.0213], ["O", 0.2382, 0.9437, 0.4835], ["Sr", 0.7759, 0.9766, 0.9824], ["O", 0.8327, 0.9272, 0.4415], ["Sr", 0.5171, 0.962, 0.2083], ["O", 0.2163, 0.3838, 0.689], ["Sr", 0.4549, 0.4703, 0.0603], ["Sr", 0.0838, 0.2445, 0.4025], ["O", 0.7328, 0.594, 0.2525], ["Hf", 0.3548, 0.5435, 0.3437], ["Sr", 0.904, 0.3974, 0.2388], ["O", 0.9408, 0.4183, 0.7364], ["O", 0.601, 0.6027, 0.0233], ["Sr", 0.4517, 0.2815, 0.284], ["O", 0.3004, 0.5065, 0.9349], ["Sr", 0.3503, 0.7885, 0.5428], ["Hf", 0.6736, 0.8689, 0.7058], ["Sr", 0.0087, 0.4957, 0.9143], ["O", 0.9581, 0.7833, 0.2635], ["Sr", 0.8676, 0.0652, 0.6223], ["Hf", 0.0189, 0.9239, 0.1621], ["Hf", 0.7012, 0.5962, 0.8889], ["O", 0.0105, 0.4405, 0.4165], ["Sr", 0.7085, 0.2158, 0.1546], ["O", 0.6839, 0.0517, 0.3255], ["Hf", 0.8623, 0.0553, 0.3211], ["Hf", 0.6133, 0.7022, 0.1801], ["O", 0.6113, 0.0847, 0.0451], ["Sr", 0.6771, 0.201, 0.4675], ["O", 0.5496, 0.3004, 0.0933], ["O", 0.3855, 0.6454, 0.6941], ["Hf", 0.4699, 0.1704, 0.0182], ["O", 0.6576, 0.3449, 0.3196], ["O", 0.1674, 0.8803, 0.1909], ["O", 0.296, 0.3887, 0.3515], ["O", 0.9844, 0.6862, 0.5315], ["Sr", 0.962, 0.7437, 0.7244], ["Sr", 0.5733, 0.5829, 0.6366], ["O", 0.4464, 0.194, 0.8553], ["O", 0.6439, 0.7995, 0.3139], ["O", 0.1903, 0.0997, 0.7808], ["Sr", 0.8563, 0.4056, 0.5608], ["Sr", 0.5474, 0.1229, 0.6968], ["Sr", 0.2782, 0.3058, 0.8698], ["O", 0.3957, 0.0937, 0.2935], ["O", 0.9174, 0.1428, 0.8897], ["Sr", 0.1138, 0.5336, 0.5938], ["Hf", 0.2818, 0.6343, 0.8238], ["O", 0.1274, 0.6352, 0.7802], ["O", 0.6628, 0.4703, 0.8021], ["O", 0.4849, 0.9243, 0.4406], ["O", 0.0226, 0.0237, 0.3081], ["O", 0.8691, 0.1981, 0.394], ["O", 0.7155, 0.5279, 0.4938], ["O", 0.749, 0.2307, 0.6542], ["O", 0.3601, 0.0163, 0.6439], ["O", 0.6988, 0.7985, 0.0642], ["Sr", 0.2346, 0.087, 0.1752], ["O", 0.3351, 0.2636, 0.0793], ["Hf", 0.6493, 0.9106, 0.4401], ["Hf", 0.9859, 0.2042, 0.0443], ["O", 0.8586, 0.623, 0.901], ["Sr", 0.057, 0.2623, 0.7495], ["O", 0.0481, 0.2636, 0.1923], ["Sr", 0.0337, 0.9851, 0.8687], ["O", 0.4821, 0.1912, 0.5], ["O", 0.2601, 0.6325, 0.4417], ["O", 0.8591, 0.3146, 0.0486], ["Sr", 0.2832, 0.7603, 0.1067], ["O", 0.0809, 0.0618, 0.0518], ["O", 0.3202, 0.7735, 0.9015], ["Sr", 0.0565, 0.8698, 0.4467], ["O", 0.658, 0.7774, 0.5621], ["O", 0.5074, 0.5539, 0.2477], ["O", 0.0923, 0.3119, 0.9538], ["O", 0.275, 0.5775, 0.202], ["Sr", 0.8807, 0.6884, 0.0988], ["O", 0.8191, 0.9026, 0.7615], ["O", 0.6381, 0.7143, 0.7923], ["Hf", 0.6274, 0.4957, 0.3612], ["O", 0.3835, 0.022, 0.049], ["O", 0.8672, 0.0674, 0.1479], ["Sr", 0.0848, 0.6177, 0.3111], ["O", 0.4722, 0.7752, 0.1464], ["O", 0.6671, 0.0026, 0.5857], ["Sr", 0.3415, 0.9878, 0.8478], ["O", 0.2517, 0.1658, 0.4921], ["O", 0.0473, 0.1458, 0.5894], ["Sr", 0.8187, 0.7086, 0.4178], ["O", 0.0188, 0.5386, 0.1339]]}, "run_times": ["r²SCAN and HSE06 on the channel's crystal in our DFT code (4 atoms): 11 s on 16 vCPUs (Intel Xeon).", "melt and quench of the insulator on the channel with PET-MAD, 10 runs (283 atoms): 1,116 to 3,912 s each on 16 vCPUs (AMD EPYC).", "r²SCAN relaxation of the stack in our DFT code, 10 runs (373 atoms): 439 to 1,441 s each on 16 vCPUs (Intel Xeon).", "melt, quench and vibrations of the glass with PET-MAD, on its energy's gradient, 6 runs (99 atoms): 1,680 to 2,573 s each on 4 vCPUs (Intel Xeon).", "r²SCAN relaxation of the glass in our DFT code, 6 runs (99 atoms): 107 to 550 s each on 16 vCPUs (AMD EPYC).", "levels of the glass in our DFT code, once with HSE06 and twice with dielectric-dependent PBE0, 6 runs (99 atoms): 433 to 685 s each on 16 vCPUs (AMD EPYC, Intel Xeon)."]}